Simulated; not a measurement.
{"material": "amorphous Si₅₂H₂₈N₂₀ at 2.289 g/cm³", "family": "covalent amorphous films", "design": {"base": "Si", "second": "N", "second_percent": 20, "third": "H", "third_percent": 28, "fourth": null, "fourth_percent": 0, "packing": 96}, "nominal_atomic_percent": {"H": 28.0, "N": 20.0, "Si": 52.0}, "method": "One cell of this glass, which learned potentials quenched from the melt and DFT then relaxed. One cell's values scatter about the glass's. Springs hindered gas molecules from forming while it was hot, and where there is Si they also hinder any O from bonding to C or H. The density is an input. So fast a quench leaves far more dangling bonds than a real film has, and the composition may really crystallise or unmix. VASP then calculated the cells in r²SCAN+rVV10 at one k-point, without spin. A cell counts as relaxed if no force is over 0.15 eV/Å. A learned potential proposes how the ions follow a strain or a field, and directions in which it slides are pinned. That can leave one cell's modulus a fifth too high. The moduli are Voigt's averages, an upper bound. Neighbours are counted within 0.4 Å of the sum of their covalent radii but not across four-membered rings, and their means are over the atoms other than hydrogen. The mean bond length averages each kind of bond's median, and leaves out bonds to hydrogen. The formation energy is from the elements' crystals and molecules, whose runs had their own cutoff and k-meshes, with no correction. The electrons' responses are plain r²SCAN's. The spectrum is of independent electrons on a finer mesh, with the empty bands raised by HSE06's shift. The index is at 633 nm, from ε∞ in a finite field, with that spectrum's dispersion. A defect's absorption can pull a cell's index below √ε∞.", "check_against_measurements": {"summary": "Against measurements on deposited films, at their measured densities, this method's mean error, and its root-mean-square error in a change, were: Young's modulus 15% high and 31% (9 cases, and 4 with no value); index 31% high and 76% (10 cases, and 7 with no value); dielectric constant κ 4% low and 23% (13 cases, and 1 with no value). Over amorphous materials of all sorts, they were 1% high and 2% for 50 bond lengths, and 1% high and 13% for 53 coordination numbers. The index did no better than predicting no change. No formation energy or thermal conductivity was compared.", "properties": {"Young's modulus": {"bar": "missed, with an error in a change of 31%, against a bar of 22% and 143% for predicting no change", "least_change_taken_as_resolved": "37%"}, "dielectric constant κ": {"bar": "missed, with an error in a change of 23%, against a bar of 15% and 40% for predicting no change", "least_change_taken_as_resolved": "27%"}, "mean bond length": {"bar": "missed, with an error in a change of 2.7% among films, against a bar of 2% and 22% for predicting no change", "least_change_taken_as_resolved": "4%"}, "mean coordination number": {"bar": "missed, with an error in a change of 13% (15% among films), against a bar of 10% and 69% for predicting no change", "least_change_taken_as_resolved": "17%"}}, "failed": {"refractive index": "an error in a change of 76%, against a bar of 3.5% and 18% for predicting no change"}}, "atoms_in_the_cell": {"H": 35, "N": 25, "Si": 65}, "density_g_per_cm3": 2.289, "youngs_modulus_gpa": 104.511, "mean_coordination": 3.678, "mean_bond_length_angstrom": 2.029, "formation_energy_ev_per_atom": -0.254, "pressure_gpa": 3.805, "bulk_modulus_gpa": 72.027, "shear_modulus_gpa": 41.533, "failures": [], "structure_from_the_learned_potential": {"cubic_cell_side_angstrom": 11.706, "positions_angstrom": {"H": [[10.044, 8.517, 8.92], [6.192, 0.011, 6.209], [7.714, 6.756, 8.503], [9.417, 3.653, 9.2], [0.009, 10.765, 10.297], [5.401, 10.683, 7.745], [6.094, 9.092, 9.074], [2.621, 8.284, 1.122], [8.32, 6.574, 4.348], [5.572, 7.882, 10.888], [6.05, 2.425, 2.19], [3.439, 10.09, 10.216], [8.29, 8.547, 9.645], [0.253, 10.771, 1.08], [10.601, 5.653, 9.789], [9.466, 9.682, 4.577], [5.502, 6.536, 2.209], [9.59, 2.21, 7.615], [3.713, 0.469, 8.182], [1.959, 11.345, 9.573], [5.206, 10.903, 1.183], [2.499, 6.104, 0.844], [3.216, 0.504, 10.856], [0.417, 7.866, 9.864], [0.749, 6.22, 11.268], [10.285, 0.369, 8.954], [4.78, 10.395, 2.928], [0.588, 8.684, 0.117], [5.863, 7.937, 3.051], [0.282, 1.673, 1.19], [8.054, 4.407, 3.333], [10.478, 7.188, 11.154], [5.413, 0.811, 4.297], [11.548, 2.135, 7.708], [4.556, 1.464, 0.813]], "N": [[0.349, 1.7, 10.269], [8.31, 7.269, 0.853], [4.49, 2.767, 10.212], [10.801, 7.716, 2.043], [5.835, 0.304, 10.671], [7.569, 0.388, 1.246], [9.8, 9.495, 0.312], [7.718, 9.607, 2.322], [10.033, 0.428, 11.622], [6.846, 4.202, 9.333], [8.019, 1.948, 10.606], [7.79, 11.097, 8.988], [2.283, 2.919, 0.285], [7.737, 0.134, 4.185], [6.778, 9.268, 4.954], [8.568, 4.618, 11.467], [7.065, 9.729, 11.439], [5.214, 6.33, 8.883], [8.38, 7.258, 3.593], [4.592, 3.866, 7.582], [9.893, 11.288, 2.559], [6.328, 1.741, 8.334], [9.889, 5.234, 2.144], [9.371, 2.557, 1.516], [11.274, 3.928, 0.04]], "Si": [[2.326, 8.487, 2.567], [2.596, 0.992, 3.173], [7.293, 9.608, 9.751], [6.754, 5.906, 9.479], [1.707, 4.632, 3.285], [0.61, 1.713, 4.13], [4.583, 9.547, 7.261], [10.934, 8.203, 0.389], [2.859, 3.006, 1.944], [8.211, 8.996, 0.753], [2.605, 6.708, 4.109], [5.372, 4.344, 4.482], [8.083, 7.113, 6.946], [5.099, 3.557, 2.326], [3.362, 10.563, 5.544], [1.866, 3.402, 5.292], [3.338, 10.423, 3.247], [6.396, 1.672, 6.601], [4.457, 1.256, 11.066], [8.161, 11.243, 2.631], [10.965, 4.545, 3.368], [10.604, 10.428, 3.931], [0.029, 5.127, 10.578], [6.374, 11.17, 0.365], [10.494, 10.908, 0.99], [9.335, 6.832, 2.231], [1.6, 4.282, 9.147], [0.078, 8.529, 3.198], [8.626, 10.855, 7.455], [11.387, 0.219, 5.518], [10.701, 5.499, 5.477], [7.508, 5.994, 11.694], [9.772, 4.104, 0.873], [3.167, 3.772, 10.753], [4.373, 5.618, 7.519], [3.654, 5.807, 11.675], [1.33, 10.808, 6.561], [8.714, 1.392, 0.409], [2.242, 0.303, 8.295], [7.157, 8.477, 3.47], [8.717, 4.95, 6.485], [7.07, 0.835, 9.607], [4.164, 3.117, 6.004], [10.168, 2.346, 3.116], [4.434, 7.303, 10.13], [5.575, 5.479, 1.183], [8.269, 3.582, 10.108], [0.514, 7.29, 5.113], [6.085, 8.132, 6.122], [0.601, 2.533, 0.049], [3.324, 9.038, 9.182], [1.314, 8.036, 8.71], [7.617, 3.947, 4.675], [2.163, 6.089, 7.872], [7.32, 10.787, 5.507], [4.107, 0.995, 4.998], [8.435, 1.715, 4.69], [9.741, 8.784, 7.496], [0.27, 8.783, 6.836], [5.505, 3.18, 8.874], [11.001, 0.358, 10.233], [0.766, 4.749, 6.733], [9.552, 1.114, 6.63], [4.684, 6.41, 5.298], [0.941, 2.156, 8.695]]}}, "structure_relaxed_by_dft": {"cubic_cell_side_angstrom": 11.706, "positions_angstrom": {"H": [[9.916, 8.49, 9.087], [6.289, 11.674, 6.25], [7.72, 6.709, 8.542], [9.46, 3.586, 9.136], [11.282, 10.907, 9.687], [5.358, 10.621, 7.622], [5.69, 9.503, 9.312], [2.75, 8.296, 1.093], [8.353, 6.641, 4.312], [5.618, 7.865, 10.846], [6.095, 2.348, 2.24], [3.404, 9.997, 10.206], [7.837, 8.519, 9.276], [0.325, 10.87, 0.971], [10.733, 5.65, 9.816], [9.54, 9.648, 4.488], [5.775, 6.423, 2.456], [9.786, 2.405, 7.4], [3.764, 0.183, 8.326], [1.85, 11.182, 9.652], [5.241, 10.8, 1.215], [2.591, 6.093, 1.005], [3.217, 0.534, 10.763], [0.459, 7.645, 9.858], [0.794, 6.174, 11.417], [9.946, 1.073, 9.064], [4.805, 10.462, 3.026], [0.669, 8.7, 0.092], [5.815, 8.092, 2.968], [0.302, 1.674, 1.253], [7.911, 4.46, 3.305], [10.562, 7.214, 11.104], [5.374, 0.819, 4.372], [11.697, 1.847, 7.833], [4.508, 1.386, 0.851]], "N": [[0.442, 1.626, 10.332], [8.362, 7.291, 0.763], [4.584, 2.802, 10.312], [10.843, 7.723, 2.012], [5.837, 0.283, 10.698], [7.569, 0.398, 1.251], [9.884, 9.522, 0.3], [7.783, 9.627, 2.282], [9.996, 0.462, 11.581], [6.878, 4.212, 9.259], [7.966, 1.975, 10.609], [7.745, 11.124, 8.949], [2.326, 2.916, 0.349], [7.789, 0.143, 4.176], [6.834, 9.261, 4.953], [8.603, 4.623, 11.386], [7.151, 9.76, 11.402], [5.142, 6.271, 8.911], [8.329, 7.251, 3.494], [4.565, 3.843, 7.596], [9.944, 11.33, 2.514], [6.274, 1.737, 8.344], [9.89, 5.254, 2.053], [9.365, 2.574, 1.493], [11.301, 3.879, 0.023]], "Si": [[2.381, 8.506, 2.52], [2.604, 1.025, 3.246], [7.08, 9.697, 9.703], [6.715, 5.898, 9.458], [1.743, 4.661, 3.334], [0.601, 1.728, 4.149], [4.53, 9.458, 7.22], [11.006, 8.22, 0.356], [2.898, 3.016, 2.012], [8.287, 9.018, 0.703], [2.64, 6.749, 4.125], [5.289, 4.231, 4.545], [8.114, 7.094, 6.917], [5.142, 3.485, 2.357], [3.278, 10.537, 5.564], [1.644, 3.499, 5.378], [3.339, 10.456, 3.255], [6.369, 1.705, 6.617], [4.462, 1.251, 11.086], [8.211, 11.26, 2.612], [10.993, 4.605, 3.275], [10.662, 10.451, 3.875], [0.148, 5.098, 10.615], [6.393, 11.145, 0.388], [10.553, 10.969, 0.934], [9.357, 6.851, 2.177], [1.771, 4.253, 9.232], [0.13, 8.572, 3.153], [8.68, 10.895, 7.477], [11.402, 0.211, 5.524], [10.752, 5.587, 5.314], [7.535, 5.975, 11.675], [9.79, 4.101, 0.809], [3.26, 3.816, 10.873], [4.288, 5.601, 7.52], [3.77, 5.826, 0.154], [1.282, 10.788, 6.66], [8.683, 1.417, 0.402], [2.284, 0.182, 8.435], [7.152, 8.512, 3.415], [8.776, 4.987, 6.381], [7.036, 0.853, 9.613], [3.945, 3.114, 6.073], [10.222, 2.384, 3.07], [4.42, 7.265, 10.185], [5.709, 5.464, 1.34], [8.294, 3.574, 10.039], [0.516, 7.371, 5.09], [6.112, 8.102, 6.109], [0.65, 2.496, 0.083], [3.289, 8.937, 9.174], [1.331, 7.836, 8.685], [7.568, 3.923, 4.657], [2.009, 5.879, 7.682], [7.407, 10.784, 5.5], [4.085, 0.98, 5.121], [8.506, 1.752, 4.625], [9.724, 8.774, 7.635], [0.236, 8.755, 6.909], [5.501, 3.196, 8.897], [10.828, 0.557, 10.109], [0.259, 4.485, 6.948], [9.588, 1.166, 6.61], [4.731, 6.371, 5.283], [1.099, 2.12, 8.78]]}}, "run_times": ["melt and quenches on learned NEPs in LAMMPS, and an anneal on PET-MAD-S 1.6, 6 runs (125 atoms): 6,301 to 6,660 s each on 4 vCPUs (AMD EPYC).", "r²SCAN+rVV10 relaxation in VASP, 6 runs (125 atoms): 555 to 1,931 s each on 16 vCPUs (AMD EPYC).", "r²SCAN response to a field in VASP, 3 runs (125 atoms): 1,398 to 2,364 s each on 16 vCPUs (AMD EPYC).", "r²SCAN+rVV10 force constants in VASP, 3 runs (125 atoms): 870 to 1,096 s each on 16 vCPUs (AMD EPYC).", "r²SCAN+rVV10 elastic constants in VASP, 6 runs (125 atoms): 868 to 1,870 s each on 16 vCPUs (AMD EPYC, Intel Xeon).", "HSE06 levels in VASP, 4 runs (125 atoms): 96 to 152 s each on 16 vCPUs (AMD EPYC, Intel Xeon).", "r²SCAN optical spectrum in VASP, 4 runs (125 atoms): 371 to 489 s each on 16 vCPUs (AMD EPYC, Intel Xeon).", "r²SCAN response to a field in VASP, with no result: 135 s on 16 vCPUs (AMD EPYC)."]}